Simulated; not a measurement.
{"formula": "TlWH2Cl8", "space_group": "P-1", "property": "Bader charges", "method": {"name": "r²SCAN+U+rVV10 (U = 3 eV on W), with Bader's analysis of the density", "program": "our DFT code", "known_error": "In our tests on over 100 crystals, our DFT code's and VASP's mean charges of an element differed by 0.01 e in the median, and by about 0.3 e at most, in perchlorates, where our DFT code's match a calculation with all the electrons."}, "notes": ["Sites are numbered by element in the order of the structure's list, and are given only where an element's atoms differ by 0.05 e or more.", "A Bader charge is not an oxidation state: in a salt it's usually smaller, and in an alloy it also counts how the atoms share the space.", "Our own script averages the atoms' charges, and gives any maximum of the density on a bond between two like atoms of a non-metal or metalloid to those atoms.", "The values leave out spin–orbit coupling.", "The remaining notes are on the crystal's structure and ground state.", "The magnetic orders were compared without spin–orbit coupling, which is strong on W, and can change which is lowest.", "r²SCAN+U+rVV10 can choose the wrong magnetic order, or give one to a crystal that really has none.", "A U can give moments to a compound with one d electron that really has none, as it does the metal SrVO₃, and VO₂, whose ions really pair."], "caution": "The crystal's structure or ground state is in some doubt; see the notes after the results.", "values": {"mean_charges_e": {"Tl": 0.83, "W": 2.38, "H": 0.37, "Cl": -0.5}, "charges_of_unlike_sites_e": {"Cl1": -0.48, "Cl2": -0.54, "Cl3": -0.56, "Cl4": -0.39}, "mean_basin_volumes_Å3": {"Tl": 30.8, "W": 11.6, "H": 3.4, "Cl": 28.3}}, "structure": {"cell": {"a": 6.277, "b": 5.984, "c": 7.676, "alpha": 77, "beta": 84.39, "gamma": 79.47}, "sites": [["Tl", "1a", 0, 0, 0], ["W", "1g", 0, 0.5, 0.5], ["H", "2i", 0.4098, 0.3785, 0.1893], ["Cl", "2i", 0.2054, 0.1354, 0.5562], ["Cl", "2i", 0.3019, 0.6521, 0.3377], ["Cl", "2i", 0.1076, 0.5573, 0.7702], ["Cl", "2i", 0.4541, 0.2043, 0.107]], "relaxed_in": "r²SCAN+U+rVV10 (U = 3 eV on W)", "starting_structure": "a calculated one from the Alexandria database"}, "ground_state": {"method": "r²SCAN+U+rVV10", "program": "our DFT code", "energy_above_hull_meV_per_atom": 13, "magnetic_order": "ferromagnetic", "kind_of_order_is_decided_in_this_method": false}, "notes_on_the_results": {"notes": ["The remaining notes are on the crystal's structure and ground state.", "The crystal's relaxation moved far from the starting structure.", "The crystal's strongest bonds, judged by their lengths, formed chains before its relaxation, and now form a three-dimensional network.", "Started from a learned potential's guess instead, DFT relaxes the crystal into another form, with space group P-1 and 23.08 Å³ per atom, which is 3 meV per atom lower.", "The gap in r²SCAN+U+rVV10 may be too narrow, but a U on Mo or W can also open a gap in a crystal that is really a metal."]}, "run_times": {"this_property": ["Our DFT code, r²SCAN+U+rVV10 single point with Bader charges (12 atoms, 144 k-points, spin-polarised): 47 s on 16 vCPUs (Intel Xeon)."]}}